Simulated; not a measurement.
{"formula": "Sc2GeSe4", "space_group": "Fd-3m", "property": "doping limits", "method": {"name": "r²SCAN+rVV10 supercells of the charged native defects, at one k-point, corrected for their size, and set against HSE06's band edges", "program": "VASP 6.6.1, with our DFT code for the band edges and the permittivity, and pydefect 0.10.1 for the correction", "known_error": "Where two crystals' limits differed by 0.75 eV or more, the one with the lower value had reached the higher measured carrier density in 26 of 26 p-type pairs, mostly against three oxides, and 36 of 47 n-type ones, and in wide gaps the limits can be too hopeful by 0.7 eV or more."}, "notes": ["The limits are from vacancies of Sc, Ge and Se; interstitial Sc, Ge and Se; the antisites Se on Sc, Se on Ge, Sc on Se, Sc on Ge, Ge on Sc and Ge on Se. Net charges are in brackets, with any spin. With its electrons paired, each is taken at its usual charges, or, if it has none, at growing charges of both signs, up to one that is too great for it, and beyond 4 only as far as its ions' full charges lead. Unpaired electrons are tried where one of those states has a level for them. A listed state needn't be the defect's stable one anywhere in the gap, and at a high charge may include carriers that the host traps beside it. The supercell has 56 atoms, and its images lie 11.3 Å apart. There, at one mean-value k-point, away from Γ, VASP relaxed 52 defect structures with PBEsol, and then, with r²SCAN+rVV10, each defect's best at each charge that it held. A relaxation stops, often at its first step in the second functional, once it is predicted to gain under 4 meV more in the first or 8 meV in the second, and that gain is counted. One that runs out of steps may have up to 50 meV left. The size correction (after Kumagai and Oba) uses a static permittivity of 21.", "A limit is the Fermi level at which the first of these native defects costs nothing, and says nothing of whether a dopant dissolves or is shallow."], "caution": "Some of these results are doubtful; see the notes after them.", "structure": {"origin_choice": 2, "cell": {"a": 11.253}, "sites": [["Sc", "16c", 0, 0, 0], ["Ge", "8b", 0.375, 0.375, 0.375], ["Se", "32e", 0.2402, 0.2402, 0.2402]], "relaxed_in": "r²SCAN+rVV10", "starting_structure": "a calculated one from the Open Quantum Materials Database"}, "values": {"host_band_gap_eV": 1.25, "p_type_limit_above_valence_band_eV": -0.34, "n_type_limit_below_conduction_band_eV": 1.1, "growth_for_these_limits": "the best for each doping"}, "ground_state": {"method": "r²SCAN+rVV10", "program": "our DFT code", "energy_above_hull_meV_per_atom": 88, "magnetic_order": "none"}, "notes_on_the_results": {"notes": ["Aligned by the mean electrostatic potential, HSE06's valence-band top lies 0.05 eV below r²SCAN+rVV10's, and its conduction-band bottom 0.38 eV above r²SCAN+rVV10's, whose gap is 0.82 eV with the supercell's settings. The chemical potentials are bounded by the crystal's competing phases, calculated in our DFT code with r²SCAN+rVV10 at 0 K. Any lower form of its own formula is ignored. These energies put the crystal 88 meV per atom above its competing phases of other formulas, so it is taken as level with them, which narrows the chemical potentials' range or fixes them. No growth is in equilibrium with so unstable a crystal. Its own atoms' chemical potentials are on average 0.09 eV higher than those that are used, and one element's may be many times that, which could shift a limit either way.", "p-type limit: −0.34 eV, counted from the valence-band top into the gap, and so inside the band. Only with the Fermi level there would Sc on Ge (+) cost nothing. This is with chemical potentials, counted from the elements at 0 K, of −4.31 eV for Sc, −0.07 eV for Ge and −0.42 eV for Se, in equilibrium with solid GeSe from Alexandria, solid Sc₂Se₃ from the Materials Project and solid GeSe₂ from the Materials Project. The limit depends on how stable solid GeSe really is, for which only a predicted structure was used.", "In that growth, with the Fermi level at the valence-band top, the formation energies, in the order in which the donors would pin it, are 0.34 eV for Sc on Ge (+), 2.75 eV for interstitial Ge (4+), 1.49 eV for Se on Ge (2+), 1.82 eV for the Se vacancy (2+), 1.97 eV for interstitial Ge (2+), 2.98 eV for interstitial Sc (3+), 5.43 eV for Sc on Se (5+), 5.47 eV for Sc on Se (4+, spin 1/2), 2.92 eV for interstitial Sc (2+, spin 1/2), 5.54 eV for Sc on Se (3+), 2.21 eV for Se on Sc (+), 4.46 eV for Sc on Se (2+, spin 1/2), 2.35 eV for interstitial Ge (+, spin 1/2), 3.10 eV for interstitial Sc (+) and 3.94 eV for Sc on Se (+). Where a defect costs more at a greater charge, by these energies it never takes that charge with the Fermi level in the gap. Sc on Ge (+) has 4 Se at 2.56 Å, where Ge had 4 Se at 2.63 Å.", "n-type limit: 1.10 eV, counted from the conduction-band bottom into the gap. With the Fermi level there, the Ge vacancy (2−) costs nothing. This is with chemical potentials, counted from the elements at 0 K, of −4.21 eV for Sc, 0.00 eV for Ge and −0.48 eV for Se, in equilibrium with elemental Ge, solid GeSe from Alexandria and solid Sc₂Se₃ from the Materials Project.", "In that growth, with the Fermi level at the conduction-band bottom, the formation energies, in the order in which the acceptors would pin it, are −2.20 eV for the Ge vacancy (2−), −0.80 eV for Ge on Sc (−), −1.93 eV for the Sc vacancy (3−), −1.19 eV for Se on Sc (3−), −0.25 eV for interstitial Se (2−), 1.97 eV for Sc on Se (3−), 1.32 eV for Ge on Se (2−), 2.44 eV for the Se vacancy (2−), 2.55 eV for Sc on Se (2−, spin 1/2), 1.91 eV for Ge on Se (−, spin 1/2) and 2.86 eV for Sc on Se (−). For Se on Sc (−), Se on Sc (5−) and Se on Sc (4−) there is only a rough estimate from PBEsol, by which each would pin the Fermi level later. Around the Ge vacancy (2−), its 4 nearest Se (at first 2.63 Å away) move about 0.1 Å inwards.", "Interstitial Ge (3+), Se on Sc (3+), Se on Sc (2+), Se on Ge (+) and Ge on Sc (+) are left out, since each doesn't hold that charge here, and takes electrons from the valence band or from distant atoms. The Se vacancy (−) is left out, since it doesn't hold that charge here, and gives electrons to the conduction band or to distant atoms. Whether a defect holds a charge was tested only in PBEsol or r²SCAN, so a state that is left out might be held with the Fermi level between r²SCAN's band edge and HSE06's. A hole or an electron in a wide orbital that is made of a band's own states is taken to move with that band's edge from r²SCAN to HSE06. The formation energies above include that change, which is 0.10 eV for interstitial Sc (3+), 0.10 eV for interstitial Ge (4+), 0.10 eV for Se on Ge (2+) and 0.76 eV for the Se vacancy (2−).", "The remaining notes are on the crystal's structure and ground state.", "Another structure of this formula, one built by analogy in space group Pnma, lies 16 meV per atom below the crystal.", "At its size, the gap in r²SCAN+rVV10 is typically 20 to 40% too narrow, by our tests, and can be under half the real one."]}, "run_times": {"this_property": ["Our DFT code, r²SCAN single point, 2 runs (14 atoms): 8 s (3×3×3 k-mesh) and 10 s (5×5×5 k-mesh) on 4 vCPUs (AMD EPYC).", "Our DFT code, r²SCAN single point with band energies, 3 runs (14 atoms, 4×4×4 k-mesh): from 12 s (bands at 15 k-points) to 16 s (bands at 33 k-points) on 4 vCPUs (AMD EPYC), summing to 42 s.", "Our DFT code, HSE06 single point with band energies (14 atoms, 4×4×4 k-mesh, bands at 2 k-points): 1.9 min on 16 vCPUs (AMD EPYC).", "Our DFT code, r²SCAN single point with band energies (14 atoms, 4×4×4 k-mesh, bands at 4 k-points): 9 s on 4 vCPUs (AMD EPYC).", "Our DFT code, r²SCAN DFPT Γ-point phonons, permittivity and Born charges with their ground state (14 atoms, 4×4×4 k-mesh, 6×6×6 k-mesh for the density and further k-points of its own for the field's response): 73 s on 16 vCPUs (AMD EPYC).", "pydefect, finite-size charge corrections, 82 runs: 1 to 3 s each on 4 vCPUs, summing to 2.8 min.", "Its runs, timed or not, include those on the perfect crystal, and any on an element, but not those behind its hull of competing phases."]}}